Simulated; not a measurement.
{"formula": "Ca2CuAl3", "space_group": "P6_3/mmc", "property": "Bader charges", "method": {"name": "r²SCAN, with Bader's analysis of the density", "program": "our DFT code", "known_error": "In our tests on over 100 crystals, our DFT code's and VASP's mean charges of an element differed by 0.01 e in the median, and by about 0.3 e at most, in perchlorates, where our DFT code's match a calculation with all the electrons."}, "notes": ["A Bader charge is not an oxidation state: in a salt it's usually smaller, and in an alloy it also counts how the atoms share the space.", "Our own script averages the atoms' charges, and gives any maximum of the density on a bond between two like atoms of a non-metal or metalloid to those atoms.", "Electrons between the atoms, as in an electride, count as an atom's unless the density has a maximum there."], "structure": {"cell": {"a": 5.619, "c": 8.747}, "sites": [["Ca", "4f", "1/3", "2/3", 0.0616], ["Cu", "2a", 0, 0, 0], ["Al", "6h", 0.8359, 0.6718, 0.25]], "relaxed_in": "r²SCAN", "starting_structure": "a calculated one from the Alexandria database"}, "values": {"mean_charges_e": {"Ca": 1.28, "Cu": -1.31, "Al": -0.42}, "mean_basin_volumes_Å3": {"Ca": 14.2, "Cu": 23.5, "Al": 22.6}}, "ground_state": {"method": "r²SCAN", "program": "our DFT code", "energy_above_hull_meV_per_atom": 9, "magnetic_order": "none"}, "run_times": {"this_property": ["Our DFT code, r²SCAN single point with Bader charges (12 atoms, 486 k-points): 22 s on 4 vCPUs (AMD EPYC)."]}}